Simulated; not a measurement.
{"formula": "C8H15NO2", "space_group": "P-1", "property": "orbital make-up of the electronic states", "method": {"name": "r²SCAN+rVV10, with Löwdin's projections of the states", "program": "our DFT code", "known_error": "In our tests on 61 crystals, our DFT code and VASP agreed within 0.05 eV on a centre and 1 point on a share nine times in ten, but another choice of orbitals often changes a share by 10 to 60% of itself, and typically moves a centre by 0.1 eV, or by 0.3 for an early metal's d and 0.7 for a metal's p."}, "notes": ["Our DFT code projects the states on free atoms' orbitals, made orthogonal by Löwdin's method, and our own script averages over energy, so counts and shares are approximate.", "A shell's centre is the mean energy of the middle 80% of its filled states, over all its element's atoms, and its marks are the means around their 10% and 90% points. Its count includes its share of the bonds, so a formally empty shell has one too.", "What a shell has below the lowest energy that is counted, as in the 2s bands of N, O and F, is left out, so its count can be short.", "Energies are from the valence-band top, and states are counted down to −12 eV. A shell may have gaps between its marks, so its centre is a mean and needn't be a level. Weight in a distant band can pull a mark far out, and the centre too.", "The shares of the highest filled and the lowest empty state are means over any states that are degenerate with them. Those within 0.3 eV can differ, since a flatter band nearby can outweigh that state.", "The rest of the states lies in shells that aren't named, such as most elements' outer s, or in no orbital, as between the atoms.", "The remaining notes are on the crystal's structure and ground state.", "In a crystal of molecules, the gap in r²SCAN+rVV10 was typically 35 to 45% narrower than by G₀W₀ in our tests."], "structure": {"cell": {"a": 5.037, "b": 6.209, "c": 13.033, "alpha": 99.02, "beta": 97.12, "gamma": 107.38}, "sites": [["C", "2i", 0.0802, 0.2591, 0.4243], ["C", "2i", 0.1358, 0.7399, 0.8124], ["C", "2i", 0.1731, 0.3378, 0.2431], ["C", "2i", 0.1945, 0.1516, 0.8885], ["C", "2i", 0.2103, 0.4363, 0.3606], ["C", "2i", 0.2389, 0.8604, 0.6096], ["C", "2i", 0.3277, 0.0549, 0.7076], ["C", "2i", 0.3085, 0.9924, 0.817], ["H", "2i", 0.0069, 0.7519, 0.9604], ["H", "2i", 0.0824, 0.5114, 0.9108], ["H", "2i", 0.1258, 0.3445, 0.5076], ["H", "2i", 0.1168, 0.5753, 0.3697], ["H", "2i", 0.2004, 0.1676, 0.6965], ["H", "2i", 0.1848, 0.127, 0.4192], ["H", "2i", 0.242, 0.6304, 0.7723], ["H", "2i", 0.2547, 0.1927, 0.2307], ["H", "2i", 0.2968, 0.4708, 0.2058], ["H", "2i", 0.3188, 0.9374, 0.5448], ["H", "2i", 0.344, 0.7319, 0.6191], ["H", "2i", 0.3516, 0.7584, 0.9642], ["H", "2i", 0.4359, 0.5184, 0.3933], ["H", "2i", 0.5481, 0.1568, 0.711], ["H", "2i", 0.522, 0.016, 0.8575], ["O", "2i", 0.0136, 0.2305, 0.8482], ["O", "2i", 0.2853, 0.1893, 0.9872], ["N", "2i", 0.1462, 0.6909, 0.9212]], "relaxed_in": "r²SCAN+rVV10", "starting_structure": "a measured one from the Crystallography Open Database"}, "values": {"filled_shells": {"C 2p": {"electrons_per_atom": 2.9, "centre_eV": -4.3, "lower_mark_eV": -8.7, "upper_mark_eV": -1.7}, "H 1s": {"electrons_per_atom": 0.7, "centre_eV": -4.84, "lower_mark_eV": -9.6, "upper_mark_eV": -1.8}, "O 2p": {"electrons_per_atom": 4.7, "centre_eV": -2.36, "lower_mark_eV": -6.4, "upper_mark_eV": -0.1}, "N 2p": {"electrons_per_atom": 4.0, "centre_eV": -6.74, "lower_mark_eV": -9.1, "upper_mark_eV": -3.1}}, "shares_within_0.3_eV_of_the_valence_band_top_percent": {"O 2p": 80, "C 2p": 11, "N 2p": 4, "H 1s": 3, "the rest": 2}, "shares_within_0.3_eV_of_the_conduction_band_bottom_percent": {"C 2p": 46, "O 2p": 26, "H 1s": 13, "N 2p": 1, "the rest": 15}, "shares_of_the_highest_filled_state_percent": {"O 2p": 62, "C 2p": 23, "H 1s": 6, "N 2p": 6, "the rest": 3}, "shares_of_the_lowest_empty_state_percent": {"C 2p": 48, "O 2p": 27, "H 1s": 11, "N 2p": 1, "the rest": 14}}, "ground_state": {"method": "r²SCAN+rVV10", "program": "our DFT code", "energy_above_hull_meV_per_atom": 76, "magnetic_order": "none"}, "notes_on_the_results": {"notes": ["The remaining notes are on the crystal's structure and ground state.", "Its volume ends 7% smaller than in the measured structure from which it began. The calculation leaves out thermal and zero-point expansion."]}, "run_times": {"this_property": ["Our DFT code, r²SCAN+rVV10 single point with density of states (52 atoms, 90 k-points, 600-point k-mesh for the density of states): 2.6 min on 16 vCPUs (Intel Xeon)."]}}